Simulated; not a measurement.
{"formula": "Ag3Mn(IO3)6", "space_group": "P-1", "property": "relaxed structure and formation energy", "method": {"name": "r²SCAN", "program": "our DFT code", "known_error": "On oxides and halides in our tests, it missed measured formation enthalpies by 0.07 eV per atom and volumes by 1% on average. Its competing phases and elements may have used any of our builds. Put on one zero, their energies agreed within 0.13 meV per atom in nine of ten, but about one magnetic run in fifty ended in another state."}, "notes": ["A learned potential took the relaxation's first steps, and DFT finished it. No distortion of lower symmetry was looked for, except any that an order of spins or orbitals brings, so the crystal may be unstable against one.", "The values with spin–orbit coupling rest on a further run, with no atom moved and the spins started along c. All the others leave it out. In our tests on six compounds, our DFT code and VASP differed by 0.01 eV per atom on average in the coupling's effect on the formation energy.", "The hull is built from a list of measured and predicted phases of these elements, in the same method. Most of those were relaxed by a learned potential and then loosely by DFT, which in a few left the potential's cell as it was.", "In our tests the cohesive energies of 22 transition metals missed by 0.4 eV per atom on average, and a compound carries its elements' errors in proportion.", "A label such as Ag1 counts that element's sites, in the structure's order.", "Our list of phases has no other structure of this formula, so none was compared.", "r²SCAN can choose the wrong magnetic order, or give one to a crystal that really has none."], "caution": "Some of these results are doubtful; see the notes after them.", "structure": {"cell": {"a": 6.612, "b": 6.886, "c": 10.017, "alpha": 73.5, "beta": 72.42, "gamma": 81.81}, "sites": [["Ag", "1a", 0, 0, 0], ["Ag", "2i", 0.4274, 0.0394, 0.2037], ["Mn", "1h", 0.5, 0.5, 0.5], ["I", "2i", 0.1312, 0.5467, 0.2972], ["I", "2i", 0.1978, 0.9709, 0.602], ["I", "2i", 0.2774, 0.428, 0.8877], ["O", "2i", 0.0007, 0.6296, 0.0863], ["O", "2i", 0.0372, 0.1628, 0.3679], ["O", "2i", 0.1512, 0.8182, 0.2552], ["O", "2i", 0.2449, 0.4627, 0.4575], ["O", "2i", 0.2541, 0.8563, 0.7764], ["O", "2i", 0.349, 0.1693, 0.9715], ["O", "2i", 0.3504, 0.399, 0.7003], ["O", "2i", 0.3672, 0.472, 0.1665], ["O", "2i", 0.398, 0.8266, 0.4903]], "relaxed_in": "r²SCAN", "before_relaxation": {"source": "a measured one from the Crystallography Open Database", "space_group": "P-1", "cell": {"a": 6.638, "b": 6.872, "c": 10.024, "alpha": 73.54, "beta": 72.19, "gamma": 81.33}, "sites": [["Ag", "1a", 0, 0, 0], ["Ag", "2i", 0.4261, 0.0407, 0.2046], ["Mn", "1h", 0.5, 0.5, 0.5], ["I", "2i", 0.1332, 0.544, 0.299], ["I", "2i", 0.1967, 0.9699, 0.6025], ["I", "2i", 0.2741, 0.4289, 0.8873], ["O", "2i", 0.0021, 0.6192, 0.0883], ["O", "2i", 0.0353, 0.1625, 0.3695], ["O", "2i", 0.1476, 0.8155, 0.2568], ["O", "2i", 0.2449, 0.4624, 0.4595], ["O", "2i", 0.2511, 0.8539, 0.7755], ["O", "2i", 0.3437, 0.1706, 0.9729], ["O", "2i", 0.352, 0.3968, 0.7004], ["O", "2i", 0.3666, 0.4692, 0.1679], ["O", "2i", 0.3998, 0.828, 0.4899]]}}, "values": {"formation_energy_eV_per_atom": -0.455, "energy_above_hull_meV_per_atom": 10, "cohesive_energy_eV_per_atom": 2.97, "band_gap_eV": 1.15, "gap_is_direct": false, "least_direct_gap_eV": 1.19, "density_g_per_cm3": 5.7, "volume_Å3_per_atom": 14.86, "magnetic_order": "ferromagnetic", "kind_of_order_is_decided_in_this_method": false, "net_moment_μB_per_formula_unit": 4.0, "formation_energy_with_spin_orbit_eV_per_atom": -0.441, "band_gap_with_spin_orbit_eV": 1.13, "dimensions_of_bonding": 3, "is_polar": false, "nearest_neighbours_Å": {"I–O": 1.8, "Mn–O": 1.92, "Ag–O": 2.39}, "neighbours": {"Ag1": "8 O at 2.45 to 2.91 Å [distorted AgO₈ cube]", "Ag2": "7 O at 2.39 to 2.88 Å [1 more O at 3.18 Å]", "Mn": "6 O (2 at 1.92, 2 at 1.93 and 2 at 2.24 Å) [MnO₆ octahedron, uneven bonds, angles 84 to 96°]", "I1 and I3": "4 O (3 at 1.80 to 1.89 and 1 at 2.40 to 2.41 Å) [IO₃ trigonal pyramid]", "I2": "3 O (1 at 1.82 and 2 at 1.83 Å) [IO₃ trigonal pyramid]", "O1": "2 I at 1.86 and 2.41 Å and 1 Ag at 2.45 Å", "O2": "1 I at 1.82 Å and 1 Ag at 2.77 Å (I–O–Ag 120°)", "O3 and O5": "1 I at 1.81 to 1.83 Å and 2 Ag (1 at 2.39 to 2.40 and 1 at 2.71 to 2.91 Å)", "O4 and O7": "1 I at 1.85 to 1.89 Å and 1 Mn at 1.92 to 1.93 Å (I–O–Mn 137 to 148°)", "O6": "1 I at 1.80 Å and 3 Ag (1 at 2.43, 1 at 2.57 and 1 at 2.64 Å)", "O8": "2 I at 1.83 and 2.40 Å (127° apart) and 1 Ag at 2.88 Å", "O9": "1 I at 1.83 Å, 1 Mn at 2.24 Å (I–O–Mn 137°) and 1 Ag at 2.79 Å"}, "shortest_distances_of_other_pairs_Å": {"Ag–Ag": 3.73}, "lowest_mixture_of_other_formulas": [{"formula": "AgI3O8", "space_group": "I-4", "share_of_atoms": 0.6, "formation_energy_eV_per_atom": -0.266, "structure_is_from": "the Materials Project"}, {"formula": "AgIO3", "space_group": "Pbca", "share_of_atoms": 0.286, "formation_energy_eV_per_atom": -0.319, "structure_is_from": "the Materials Project"}, {"formula": "MnO2", "space_group": "P4_2/mnm", "share_of_atoms": 0.107, "formation_energy_eV_per_atom": -2.008, "structure_is_from": "the Materials Project"}, {"formula": "I2", "share_of_atoms": 0.007}], "energy_above_that_mixture_meV_per_atom": 10}, "measured": ["Measured at an unlisted temperature: a = 6.638 Å, b = 6.872 Å, c = 10.024 Å, α = 73.54°, β = 72.19° and γ = 81.33° (Xu et al., CrystEngComm, 2013; COD 7211058). The relaxed volume is 0.1% smaller. In the measured cell, the relaxed fractional coordinates put every atom within 0.07 Å of its measured place.", "Measured: volume 14.88 Å³/atom (293 K, diffraction)."], "notes_on_the_results": {"notes": ["Another state ties with parallel spins, which are shown by convention.", "The lowest orders that were compared lie within 1 meV per magnetic atom of each other, so in this method the crystal would order only below about 10 K, if at all, unless other pairs of spins couple more strongly.", "Through its 8 O, Ag1 shares edges with 4 Ag and 4 I, and corners with 2 I. Through its 7 O, Ag2 shares edges with 3 Ag, and corners with 1 Mn and 8 I. Through its 6 O, Mn shares corners with 2 Ag and 6 I. Through its 4 O, I1 shares an edge with 1 Ag, and corners with 2 Ag, 1 Mn and 2 I (I–O–I 118 to 127°). Through its 3 O, I2 shares corners with 4 Ag and 1 Mn. Through its 4 O, I3 shares an edge with 1 Ag, and corners with 3 Ag, 1 Mn and 2 I (I–O–I 118 to 127°).", "The formation energy is relative to fcc Ag, antiferromagnetic δ-Mn (lower in r²SCAN than its usual form), solid I₂ and O₂ molecules.", "The relaxed crystal is itself among the listed phases, and the Materials Project or the COD lists a sample in its space group.", "The magnetic order is undecided, since the lowest states are too close to rank with confidence.", "The band gap is indirect, from a point near k = (0.24, 0.37, 0.57) to a point near k = (0.25, 0.04, −0.22). Both edges of the gap belong to the majority spin. The least direct gap within one spin lies at a point near k = (0.29, 0.35, −0.21). Here k is in the reciprocal axes of the conventional cell.", "Without a U, the gap in r²SCAN of a compound with moments on an open d shell can be several times too narrow."]}, "run_times": {"relaxation_and_ground_state": ["The learned potential PET-OMat, first guess at the structure, which DFT may not use (28 atoms): 14 s on 4 vCPUs (AMD EPYC).", "Our DFT code, r²SCAN single point, 18 runs: from 10 s (28 atoms, 32 k-points, spin-polarised, light settings) to 98 s (56 atoms, 60 k-points, spin-polarised) on 16 vCPUs (AMD EPYC), summing to 9.2 min.", "Our DFT code, r²SCAN relaxation, 2 runs (28 atoms, spin-polarised): 36 s (24 k-points, 9 steps) and 68 s (60 k-points, 7 steps) on 16 vCPUs (AMD EPYC).", "Our DFT code, r²SCAN single point with band energies, 3 runs (28 atoms, spin-polarised): from 18 s (18 k-points, bands at 22 k-points) to 88 s (120 k-points, bands at 116 k-points) on 16 vCPUs (AMD EPYC), summing to 2.7 min.", "Our DFT code, r²SCAN+SOC single point with band energies (28 atoms, 18 k-points, bands at 22 k-points): 49 s on 16 vCPUs (AMD EPYC).", "Together these used 3.9 vCPU-hours."]}}